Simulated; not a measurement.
{"material": "amorphous Ta₉₁Hf₉ oxide", "nominal_atomic_percent": {"Hf": 2.6, "O": 71.06, "Ta": 26.34}, "how_its_cells_were_made": "The learned potential PET-MAD-S 1.6 cooled 6 melts of about 99 atoms (starting temperature 4100 to 4500 K) at 91 to 99 K/ps, with its pressure corrected to DFT's, to 45% of their starting temperature, and then to 300 K in a few ps. VASP, in r²SCAN+rVV10 without spin, then relaxed each glass's atoms and volume at 0 K. Springs kept the hot anions from pairing. So fast a quench leaves more disorder than a real glass has, and the composition may really crystallise or unmix.", "cells": 6, "density": {"method": "The volume that VASP's r²SCAN+rVV10 gave after the learned potential's quench.", "known_error": "It was 4% from the measured density (root mean square) in 45 oxide glasses and dense films.", "g_per_cm3": 7.7}, "thermal_conductivity": {"method": "Calculated by the harmonic theory of Allen and Feldman, in r²SCAN+rVV10 without spin, by our plane-wave PAW DFT code. That relaxed each cell's atoms again at its volume, to 0.003 eV/Å, and found its force constants by perturbation theory, at 500 eV and Γ. They were interpolated to 4×4×4 wavevectors, with the long-ranged forces of the Born charges. A mode's diffusivity sums its couplings to the others by the heat flux, and we gave that sum's delta function a Gaussian's standard deviation of 1.1 to 1.2 meV, which is four spacings of the lower half of the modes. The modes have Bose–Einstein statistics, and the structure is frozen at every temperature. Anharmonicity, the long free paths of sound waves, any electrons' heat and a film's interfaces are left out.", "known_error": "It usually reads low, and it failed its check on films. For about 55 bulk oxide glasses at room temperature, it gave a median 0.8 of the measured value, and 0.65 to 1.1 for eight in ten. About a quarter of those were measured as diffusivities, which we multiplied by our own heat capacities. For 19 oxide and nitride films the median was 0.8 too, but that range was 0.5 to 1.6, and it predicted the changes between one laboratory's films no better than assuming none. In–Zn and In–Ga–Zn oxides read 0.45 to 0.75, and no oxide of Hf or Zr could be checked. Other temperatures are nearly unchecked, and the cold values can be much lower still, as Si₃N₄'s was at 100 K.", "numerical_tests": "In tests on three to fourteen oxide cells each, other k-points, a higher cutoff or HSE06 moved the value at 300 K by under 2%. Twice the atoms moved Al₂O₃'s by 2%, and SiO₂'s by −1 ± 8%. VASP's force constants, with our own sum, agreed within 3% in two cells.", "cautions": ["Some of these results are doubtful; see the notes after them."], "at_300_k_w_per_m_k": 0.682, "its_standard_error_over_the_cells": 0.03, "by_cell_at_300_k_w_per_m_k": {"1": 0.669, "2": 0.795, "3": 0.641, "4": 0.686, "5": 0.68, "6": 0.618}, "thermal_diffusivity_at_300_k_mm2_per_s": 0.305, "by_temperature_w_per_m_k": {"100 K": 0.358, "150 K": 0.48, "200 K": 0.568, "250 K": 0.633, "300 K": 0.682, "400 K": 0.746, "500 K": 0.784, "600 K": 0.807}, "notes_on_the_results": {"cautions": ["In cell 6, some interpolated modes away from Γ are imaginary, and are left out."]}}, "minimum_thermal_conductivity": {"method": "Cahill and Pohl's formula, for comparison, with the speeds of sound from Voigt's averages of VASP's r²SCAN+rVV10 elastic constants. For those a learned potential proposed how the ions follow a strain.", "known_error": "For about 75 oxides and nitrides, the value at 300 K was a median 1.0 times the measured one, and 0.7 to 1.6 for eight in ten. Such cells' Young's moduli average about a fifth under the measured ones, so the speeds are probably a tenth low.", "longitudinal_and_transverse_speeds_km_per_s": [4.08, 2.27], "at_300_k_w_per_m_k": 0.77, "at_high_temperature_w_per_m_k": 0.83}, "thermodynamics": {"method": "Our harmonic sums over the same r²SCAN+rVV10 modes of our DFT code, at constant volume.", "known_error": "They weren't checked against measurements. They leave out anharmonicity, expansion, the glass transition and the configurational entropy.", "heat_capacity_j_per_g_k": {"100 K": 0.126, "150 K": 0.184, "200 K": 0.229, "250 K": 0.263, "300 K": 0.289, "400 K": 0.324, "500 K": 0.344, "600 K": 0.357}, "vibrational_entropy_at_300_k_j_per_k_and_mole_of_atoms": 20.4, "zero_point_energy_mev_per_atom": 71.4}, "vibrations": {"method": "Our sums over the same harmonic r²SCAN+rVV10 modes and Allen–Feldman diffusivities of our DFT code, with the cells pooled. A participation ratio is 1 where all atoms share a mode's energy equally.", "known_error": "They weren't checked against measurements. In four cells of various glasses, VASP's wavenumbers agreed within about 5 cm⁻¹ (root mean square). So small a cell describes the lowest band poorly, and overstates a localised mode's participation ratio.", "columns": ["per cent of the modes", "their mean diffusivity in mm²/s", "per cent of the conductivity at 300 K", "their mean participation ratio at Γ", "per cent of the infrared intensity at Γ, by the Born charges of every cell"], "by_wavenumber_per_cm": {"0 to 100": [11.3, 0.491, 24.2, 0.25, 0.8], "100 to 200": [18.0, 0.329, 25.1, 0.34, 4.6], "200 to 300": [15.8, 0.288, 17.9, 0.38, 12.8], "300 to 400": [13.6, 0.273, 13.2, 0.34, 14.3], "400 to 500": [12.0, 0.191, 7.1, 0.26, 11.9], "500 to 600": [7.4, 0.186, 3.6, 0.17, 15.4], "600 to 700": [8.9, 0.247, 4.6, 0.21, 25.3], "700 to 800": [4.3, 0.227, 1.7, 0.19, 9.0], "800 to 900": [4.2, 0.345, 1.9, 0.21, 3.6], "900 to 1000": [3.8, 0.2, 0.8, 0.14, 2.1], "1000 to 1100": [0.7, 0.041, 0.0, 0.07, 0.3]}}, "dielectric_response": {"method": "Perturbation theory in r²SCAN+rVV10 by our DFT code, on a shifted 2×2×2 mesh, with the ions' part from the harmonic modes at Γ. One soft mode can dominate that part in a cell, so these are medians over every cell.", "known_error": "These weren't themselves checked against measurements. In 356 oxide cells both constants were a median 2% above those of a method in VASP, whose static constant erred by about 25% against measured oxides. That one was 1.6 to 1.8 times too high for five of nine films with much La or Zr, and only 0.4 to 0.6 of the four highest measured constants, those of Nb₂O₅, SrTa₂O₆, LaLuO₃ and a bismuth borate.", "electronic_dielectric_constant": 4.34, "static_dielectric_constant": 21.1, "mean_born_charges_e": {"Hf": 5.31, "O": -2.48, "Ta": 6.14}}, "run_times": ["r²SCAN+rVV10 relaxation, perturbation theory with a field and Allen–Feldman sums in our DFT code, 6 runs (97 to 100 atoms): 470 to 742 s each on 16 vCPUs (AMD EPYC)."]}